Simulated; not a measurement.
{"film": "amorphous InGaZnO₄ (cooled at 3 K/ps)", "defect": "two H in an oxygen vacancy", "method": "Plane-wave PAW DFT in VASP 6.6.1, with the potentials In_d, Ga_d_GW, Zn, O and H, at 450 eV, in a periodic amorphous cell of about 72 metal atoms, made self-consistent at the one k-point (¼, ¼, ¼). Each run begins with a rough one in PBEsol, which in a charged cell gives a BRMIX warning, as it starts from neutral atoms. Every run is a single point at a structure that r²SCAN relaxed in our DFT code, in a cell that a learned potential had quenched. A defect's structure is a minimum from a search about one site. It needn't be the lowest there, nor its charge the stable one. The cell has one defect for about 100 O, and a uniform background cancels any charge. Its O are matched to the perfect film's by the least movement, which also names any vacant site, and a distance from the defect is from the nearest of that site and its H. r²SCAN and LAK are meta-GGAs, and HSE06 is a screened hybrid. A quadrupole coupling, as NMR sees it, is C_Q = eQV_zz/h, where V_zz is the largest principal value in size of the electric field gradient at the nucleus, with the atoms at rest and no spin. η is that tensor's asymmetry, from 0 to 1, and near 1 the sign of C_Q means little. Q is 2.85783 for ²H, −25.58 for ¹⁷O, 772 for ¹¹⁵In, 107 for ⁷¹Ga and 122 for ⁶⁷Zn, in mb (Pyykkö, Mol. Phys. 116, 1328, 2018), the last good to 8%. The cores are frozen, so their polarisation is left out. The atoms described are any H, any hydroxyl's O, the nearest metal to any H on metal and, where electrons are trapped, the nearby metal or pair of metals whose spheres gain most s electrons in r²SCAN. Beside an H, those must also match the metals that hold the electrons in our DFT code. If that leaves no O or no metal, the most changed one is added, which is that within 4 Å whose 1s level the defect moves most, up or down. In, Ga and Zn count as bonded to O within 2.65, 2.35 and 2.5 Å, and to H within 2.45, 2.2 and 2.25, and H to O within 1.3.", "film's_making": "The film is modelled by 8 cubic, periodic and stoichiometric cells of 168 atoms, with no surface and no hydrogen of their own. A learned potential cooled each from a melt, at 3 K/ps from 1,900 to 700 K, at no pressure. r²SCAN relaxed the cells to zero pressure, though a cube keeps a shear stress of about 1 GPa, and aged them: it put a vacancy (neutral, and +2) or a proton at each O, or a hydride beside each metal atom, relaxed, undid that and relaxed again, and kept any form that was over 0.04 eV lower with no O–O or metal–metal bond. A wider search can still find lower ones. A sputtered or ALD film isn't made so, and its structure may differ.", "known_errors": "Against PySCF's r²SCAN with all electrons in 11 small molecules, the gradients at In, Ga and Zn were on average 10 to 12% too small with the usual potentials, and 2 to 4% with semicore ones, which free the next s and p shells. With either they were about 4% too small at O, and 3% too large at H. In four cells of amorphous InGaZnO₄, semicore potentials raised In's by 10%, Ga's by 9% and Zn's by 4%. No value here is corrected for that. In five defects' cells with the usual potentials, a cutoff of 600 eV or four k-points moved an element's in r²SCAN by under 1% on average. No larger cell was tried, and no second code has repeated a film.", "lab_check": "Against seven measured couplings of Zn, Ga and O in crystalline oxides and hydroxides, r²SCAN's median miss was 20%, which misses our bar of 15%, LAK's 20% and HSE06's 18%. r²SCAN's were 20 to 26% too small at three Ga, 43% at the one Zn, and up to 17% too large at three O. With semicore potentials, which we tried afterwards, its median miss was 18%. We found none at In or H, or in a film.", "series": "Quadrupole couplings: pairs of H in oxygen vacancies in amorphous InGaZnO₄ (cooled at 3 K/ps)", "cell": {"name": "cell 6, site 88", "atoms_with_no_defect": "In24 Ga24 Zn24 O96", "side_Å": 12.9, "film's_density_g/cm³": 5.88}, "charge": "+2", "hydrogen_is": "one H on metal and a hydroxyl", "metals_about_the_vacant_site_in_the_perfect_film": "In2Zn2", "atoms_within_4_Å_of_the_defect_or_described_below,_by_their_numbers_in_this_cell,_xyz_in_Å": "the vacant site: -0.11 -0.20 0.07; H 167: 0.00 0.00 0.00; H 168: -0.40 -3.08 0.88; O 163: -0.32 -2.26 1.49; O 124: -0.63 -4.49 0.26; In 10: 1.09 0.48 -1.52; In 4: -0.67 1.70 0.86; Zn 65: 1.52 -1.49 0.79; Ga 31: -0.36 -3.29 3.14; Zn 59: -2.44 -4.49 1.03; Zn 63: -2.07 -1.22 1.21; O 96: 1.41 -2.62 -0.78; O 76: -1.27 0.20 2.29; O 157: 2.63 0.04 -0.01; In 20: -0.28 -3.69 -1.69; O 165: -1.74 -4.44 2.84; O 159: 1.03 2.50 -0.34; O 102: 1.20 -4.27 2.86; O 158: -3.17 -2.69 0.65; In 21: 1.00 -5.54 1.14; O 145: -0.73 0.87 -2.63; O 81: -2.50 1.48 -0.09; O 122: -1.82 -2.19 -1.86; Ga 41: -2.38 1.28 -1.90; O 155: 2.32 -1.72 2.55; Zn 53: 3.16 1.76 0.78; O 97: -0.84 -2.13 4.44; Ga 43: -3.45 -2.81 -1.35; O 164: 2.57 -0.47 -2.78; Zn 64: -0.32 -0.30 3.89; O 134: -0.26 3.21 2.18; O 83: 2.57 -5.29 -0.34; Ga 46: 2.87 -3.68 -1.17; Ga 47: 2.85 -3.42 3.05; O 166: 1.55 2.08 -2.99", "nuclei": [{"nucleus": "²H of atom 167", "is": "an H on metal", "neighbours_(and_how_many_O_each_metal_has)": "In at 1.93 Å (5 O), In at 2.02 Å (4 O); nearest O at 2.63 and 2.63 Å", "C_Q_MHz": {"r²SCAN": 0.029, "LAK": 0.03, "HSE06": 0.029}, "η": {"r²SCAN": 0.93, "LAK": 0.93, "HSE06": 0.93}}, {"nucleus": "²H of atom 168", "is": "a hydroxyl's H", "neighbours_(and_how_many_O_each_metal_has)": "nearest O at 1.021 and 1.56 Å; its O has Ga at 1.95 Å (4 O), Zn at 2.05 Å (4 O), Zn at 2.11 Å (4 O)", "C_Q_MHz": {"r²SCAN": 0.147, "LAK": 0.142, "HSE06": 0.147}, "η": {"r²SCAN": 0.06, "LAK": 0.06, "HSE06": 0.06}}, {"nucleus": "¹⁷O of atom 163", "is": "a hydroxyl's O", "neighbours_(and_how_many_O_each_metal_has)": "Ga at 1.95 Å (4 O), Zn at 2.05 Å (4 O), Zn at 2.11 Å (4 O); H at 1.021 Å", "from_the_defect_Å": 1.02, "in_the_perfect_film": "Ga at 1.82 Å (4 O), Zn at 1.98 Å (4 O), Zn at 2.02 Å (5 O), Zn at 2.11 Å (5 O)", "moved_from_there_Å": 0.77, "in_the_perfect_film_in_r²SCAN": {"C_Q_MHz": -2.42, "η": 0.95}, "C_Q_MHz": {"r²SCAN": -2.78, "LAK": -3.14, "HSE06": -2.78}, "η": {"r²SCAN": 0.82, "LAK": 0.71, "HSE06": 0.86}}, {"nucleus": "¹¹⁵In of atom 10", "is": "the nearest metal to an H on metal", "neighbours": "O at 2.17, 2.17, 2.20, 2.23 and 2.34 Å; H at 1.93 Å; nearest metal Ga at 3.05 Å", "from_the_defect_Å": 1.93, "in_the_perfect_film": "O at 2.07, 2.20, 2.21, 2.24, 2.25 and 2.30 Å; nearest metal Ga at 3.06 Å", "moved_from_there_Å": 0.05, "in_the_perfect_film_in_r²SCAN": {"C_Q_MHz": 237, "η": 0.61}, "C_Q_MHz": {"r²SCAN": 268, "LAK": 264, "HSE06": 282}, "η": {"r²SCAN": 0.03, "LAK": 0.01, "HSE06": 0.04}}], "other_atoms_within_4_Å": {"columns": "the atom (and its neighbours), its distance from the defect in Å, C_Q in MHz in the perfect film in r²SCAN, the same here in r²SCAN, LAK and HSE06, and η here in r²SCAN", "rows": ["O 124 (In2Zn) 1.56 5.46 4.02 3.78 4.21 0.60", "In 4 (4 O and 1 H, was 5 O) 2.02 -229 -264 -259 -280 0.51", "Zn 65 (4 O, was 5 O) 2.20 12.1 29.1 29.7 29.2 0.50", "Ga 31 (4 O) 2.26 16.6 21.3 21.4 22.3 0.66", "Zn 59 (4 O) 2.48 -12.1 13.1 13.4 13.4 0.83", "Zn 63 (4 O) 2.49 -23.9 48.6 49.6 48.6 0.53", "O 96 (InGaZn) 2.51 4.41 4.47 4.21 4.67 0.19", "O 76 (InZn3) 2.54 2.65 2.84 2.73 2.92 0.71", "O 157 (In2Zn2) 2.63 2.35 1.59 1.54 1.61 0.92", "In 20 (5 O) 2.65 -244 -272 -271 -287 0.62", "O 165 (InGaZn) 2.73 4.89 4.65 4.23 4.91 0.65", "O 159 (In2GaZn) 2.73 -3.10 -2.89 -2.79 -3.00 0.18", "O 102 (InGa2) 2.81 5.62 5.60 5.25 5.78 0.17", "O 158 (Ga2Zn2, was GaZn2) 2.81 4.76 1.75 1.66 1.77 0.23", "In 21 (5 O) 2.84 296 265 261 278 0.06", "O 145 (InGa2, was In2Ga) 2.87 -2.93 4.68 4.38 4.88 0.73", "O 81 (In2Ga) 2.90 5.47 5.11 4.68 5.41 0.10", "O 122 (In2Ga) 3.21 4.01 3.82 3.55 4.04 0.14", "Ga 41 (4 O) 3.30 -15.3 11.4 11.4 12.0 0.71", "O 155 (Ga2Zn) 3.47 5.20 4.82 4.45 5.04 0.22", "Zn 53 (4 O) 3.70 -26.9 -25.6 -26.1 -26.6 0.53", "O 97 (GaZn2, was Ga2Zn2) 3.71 3.37 4.65 4.35 4.81 0.37", "Ga 43 (5 O, was 4 O) 3.79 -22.6 26.0 26.5 26.8 0.88", "O 164 (In4) 3.82 0.94 -1.18 -1.21 1.20 0.93", "Zn 64 (4 O, was 5 O) 3.83 -14.2 32.8 33.4 33.0 0.19", "O 134 (InZn3) 3.89 -2.58 -2.89 -2.78 -3.02 0.56", "O 83 (InGaZn) 3.90 -2.97 -2.97 -2.78 -3.14 0.86", "Ga 46 (4 O) 3.91 12.6 12.2 12.0 12.6 0.56", "Ga 47 (4 O) 3.92 -8.2 -14.5 -14.5 -15.1 0.36", "O 166 (In2Ga2) 3.96 -2.40 -2.33 -2.20 -2.42 0.89"]}, "run_times": ["r²SCAN ground state, with core levels and field gradients, in VASP, 2 runs (168 to 169 atoms): 706 to 799 s each on 16 vCPUs (AMD EPYC, Intel Xeon).", "LAK ground state, with core levels and field gradients, in VASP (169 atoms): 1,005 s on 16 vCPUs (Intel Xeon).", "HSE06 ground state, with core levels and field gradients, in VASP (169 atoms): 3,047 s on 16 vCPUs (AMD EPYC)."]}